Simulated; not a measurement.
{"formula": "Cs2RbTlF6", "space_group": "Fm-3m", "property": "band gap", "method": {"name": "HSE06, without phonons or spin–orbit coupling, but for the values that name the coupling", "program": "dft"}, "notes": ["HSE06's band edges were sought on its k-mesh, at points where the ground state's bands lie at or near their edges, and where its own levels pointed to a narrower gap. So a place that symmetry doesn't fix is usually taken from those bands, and is only rough.", "The change that spin–orbit coupling makes to the gap is from HSE06 made self-consistent with it.", "Coordinates of k are in the reciprocal axes of the conventional cell."], "values": {"band_gap_eV": 5.75, "gap_type": "indirect", "valence_top_at": "L", "conduction_bottom_at": "Γ", "least_direct_gap_eV": 6.11, "least_direct_gap_at": "near k = (0.15, 0, 0)", "band_gap_with_spin_orbit_eV": 5.7, "least_direct_gap_with_spin_orbit_eV": 6.09}, "structure": {"cell": {"a": 9.606}, "sites": [["Cs", "8c", 0.25, 0.25, 0.25], ["Rb", "4a", 0, 0, 0], ["Tl", "4b", 0.5, 0.5, 0.5], ["F", "24e", 0.2746, 0, 0]], "relaxed_in": "r²SCAN", "starting_structure": "a calculated one from the Materials Project"}, "ground_state": {"method": "r²SCAN", "program": "dft", "energy_above_hull_meV_per_atom": 7, "band_gap_eV": 4.51, "band_gap_with_spin_orbit_eV": 4.47, "magnetic_order": "none"}, "notes_on_the_results": {"notes": ["The remaining notes are on the crystal's structure and ground state.", "The crystal lies 7 meV per atom above another structure of this formula, one from OQMD in space group P2_1/c."], "on_the_method": {"known_error": "In our tests on ten ionic halides to which it gave 4 to 6 eV, HSE06 was 1.1 to 2.6 eV narrower than the measured band gap."}}, "run_times": {"this_property": ["HSE06 single point with band energies, 2 runs (10 atoms): 9 s (16 k-points, bands at 2 k-points) and 10 s (3×3×3 k-mesh, bands at 4 k-points) on 16 vCPUs (AMD EPYC).", "HSE06+SOC single point with band energies (10 atoms, 16 k-points, bands at 2 k-points): 37 s on 16 vCPUs (AMD EPYC).", "Together these used 15 vCPU-minutes."]}}